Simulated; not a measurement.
{"formula": "ScFeRu", "space_group": "Imma", "property": "optical response and colour of a metal", "method": {"name": "r²SCAN", "program": "dft", "known_error": "In our tests on 21 metals, its reflectance near 633 nm missed the measured one by 4 percentage points in the median, but by 19 to 28 in copper, TiN and AuAl₂, and in an earlier test by 38 in VN."}, "notes": ["The spectrum is that of independent particles, without local fields or spin–orbit coupling. The free electrons' damping isn't calculated, but taken as 0.1 eV. The transitions between bands are smeared by 0.1 eV, and their lifetimes, which would smooth peaks and dips, are left out.", "A reflectance is a flat surface's at normal incidence, and the colour is that of its mirror reflection in daylight. They and ε are means over polarisations. The film is free-standing and has that mean ε, and the sunlight is AM1.5G. The sphere is far smaller than the wavelength, and a value for a range is a mean over photon energy.", "These are the figures of the magnetic order that is given, and can change much with that order. The plasma energy and colour can be far off if the moments are false.", "The lowest plasmon is taken as the first energy at which ε₁ rises through zero with an ε₂ under 2, or under 5 if that zero is sharp. The strongest peak of energy loss can lie far higher. Over 8 eV ε₁ often grazes zero, so the plasmon can be many eV wide, and another zero could have counted. Its energy hasn't been tested against measurement.", "The remaining notes are on the crystal's structure and ground state.", "r²SCAN puts the magnetic metals Cr, Fe and Co too low in energy beside many of their compounds, so one that has been made can seem unstable, most of all where that element is among its competing phases.", "r²SCAN can give a metal moments that are too large, or that the real one lacks, and can choose the wrong order."], "values": {"unscreened_plasma_energy_of_free_electrons_eV": 3.88, "least_unscreened_plasma_energy_over_polarisations_eV": 3.37, "polarisation_of_plasmon_and_onset": "along b", "lowest_plasmon_eV": 9.46, "interband_onset_eV": null, "reflectance_percent": {"450 nm": 56, "550 nm": 60, "633 nm": 62, "650 nm": 63}, "permittivity_at_633_nm": {"ε1": -5.4, "ε2": 26}, "interband_ε2": {"0.5 eV": 56, "0.75 eV": 53, "1 eV": 51, "1.25 eV": 45, "1.5 eV": 36, "2 eV": 25, "3 eV": 16, "5 eV": 8.1}, "plasmonic_quality_−ε1/ε2_at_633_nm": 0.21, "colour_CIELAB": {"L*": 82, "a*": 0, "b*": 3, "C*": 3}, "sunlight_absorbed_by_an_opaque_piece_percent": 37, "daylight_through_a_10_nm_film_percent": 18, "width_of_hyperbolic_range_eV": 0.0, "absorption_of_a_small_sphere_in_water_um2_per_um3": {"400 to 700 nm": 13, "700 to 1350 nm": 3.5}, "mean_interband_ε2_from_800_to_2500_nm": 48}, "structure": {"cell": {"a": 5.026, "b": 5.199, "c": 7.145}, "sites": [["Sc", "4e", 0, 0.25, 0.6263], ["Fe", "4c", 0.25, 0.25, 0.25], ["Ru", "4a", 0, 0, 0]], "relaxed_in": "r²SCAN", "starting_structure": "a calculated one from the Alexandria database"}, "ground_state": {"method": "r²SCAN", "program": "dft", "energy_above_hull_meV_per_atom": 34, "magnetic_order": "ferromagnetic"}, "notes_on_the_results": {"notes": ["The free electrons' plasma energy is 3.88 eV (3.4 along a, 4.7 along b and 3.5 along c). The plasmon is given for light polarised along b, where the crystal conducts best. With the transitions between bands, the lowest plasmon lies at 9.46 eV, where that polarisation's ε₁ rises through zero and ε₂, with the free electrons' part, is 1.4.", "For light polarised along b, the ε₂ of the transitions between bands is already over 1 at 0.3 eV, the lowest energy that is looked at, so no onset is given. A clear window, in which it stays under 1 just above the plasmon, is looked for only where the plasmon lies under 5 eV.", "At 633 nm, by axis, ε is 0.29 + 28i along a, −7.2 + 23i along b and −9.2 + 27i along c. Depending on the polarisation, it reflects 59% along a, 62% along b and 65% along c, a contrast of 6 points.", "The absorption of a small sphere of it in water has no strong, clear peak between 0.5 and 5 eV, but rises to 66 μm² per μm³ by 5 eV. The sphere's plasmon needs ε₁ near −3.5 and a small ε₂.", "From 0.51 eV to 2.11 eV, ε₁ is negative for one polarisation and positive for another. But to count as hyperbolic it has to be larger in size than ε₂ in both, and no such range is 0.05 eV wide. Within that stretch it comes nearest at 1.00 eV, where ε is 13 + 45i along a, −17 + 61i along b and 12 + 51i along c."]}, "run_times": {"this_property": ["r²SCAN single point with independent-particle optics (6 atoms, 10×10×10 k-mesh, 106 bands, k·p interpolation between the k-points, spin-polarised): 3.9 min on 4 vCPUs (AMD EPYC)."]}}